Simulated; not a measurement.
{"formula": "Mg2Ru2Ga", "space_group": "P4/mbm", "property": "magnetic ordering temperature, exchange couplings and magnons", "method": {"name": "r²SCAN linear response, with a classical Monte Carlo", "program": "The DFT code and UppASD 6.0.2"}, "notes": ["The spins are turned slightly, with all the electrons free to relax, and the energy is mapped on E = −Σ J e·e over pairs of unit vectors, so a positive J favours parallel spins.", "The Curie–Weiss temperature is much rougher than an ordering temperature, and can have the wrong sign where couplings compete.", "A coupling's neighbours are the number of such pairs that an atom of its first site has, on average.", "The remaining notes are on the crystal's structure and ground state.", "r²SCAN can give a metal moments that are too large, or that the real one lacks, and can choose the wrong order."], "caution": "Some of these results are doubtful; see the notes after them.", "structure": {"cell": {"a": 6.314, "c": 4.217}, "sites": [["Mg", "4g", 0.1661, 0.6661, 0], ["Ru", "4h", 0.3646, 0.8646, 0.5], ["Ga", "2b", 0, 0, 0.5]], "relaxed_in": "r²SCAN", "starting_structure": "a calculated one from the Alexandria database"}, "values": {"curie_temperature_K": 349, "mean_field_temperature_K": 650, "curie_weiss_temperature_K": 650, "model_keeps_the_order": true, "magnon_bandwidth_meV": 768, "mean_spins_with_what_they_induce_μB": {"Ru": 0.75}, "chief_couplings": [{"pair": "Ru–Ru", "distance_Å": 2.42, "neighbours": 1, "J_meV": 82.0}, {"pair": "Ru–Ru", "distance_Å": 3.47, "neighbours": 4, "J_meV": 17.8}, {"pair": "Ru–Ru", "distance_Å": 4.22, "neighbours": 2, "J_meV": 10.3}, {"pair": "Ru–Ru", "distance_Å": 5.46, "neighbours": 8, "J_meV": -2.3}, {"pair": "Ru–Ru", "distance_Å": 5.8, "neighbours": 4, "J_meV": 2.8}, {"pair": "Ru–Ru", "distance_Å": 6.51, "neighbours": 1, "J_meV": 11.7}]}, "ground_state": {"method": "r²SCAN", "program": "dft", "energy_above_hull_meV_per_atom": 68, "magnetic_order": "ferromagnetic"}, "notes_on_the_results": {"notes": ["In this calculation it is a metal.", "All of one atom's couplings add up to: Ru +168 meV. The model fades them out between 12 and 24 Å, and each sum is of the faded ones, though the chief couplings are given whole.", "In the model this order is stable against every small turn, so no spiral, canting or other order lies lower.", "Moments this small change their size as they turn, which the model leaves out, so the temperatures may be wrong by a factor of two or more.", "The magnons are from linear spin-wave theory without anisotropy, and the stiffness D of ħω = Dq² is 790 meV Å². That is an exchange stiffness A of 5.7 pJ/m. But the long waves depend too much on distant couplings for that to be given as a value. The higher magnons would be broadened by the electrons' spin flips. The model holds these small moments at a fixed size, so its magnons may be far off.", "The response is on a k-mesh of 512 points, with a smearing of 0.1 eV.", "A metal's distant couplings converge slowly. In our test on 142 metals of up to 16 atoms, by the force theorem, a k-mesh 1.5 times as fine, with the couplings faded out by 36 Å, changed the mean-field temperature by a median 1%. It changed those stiffnesses and magnon speeds that we would give as values by a median 3%, and one in ten by over 14%, and it reversed the order's stability against small turns in 9 of the metals.", "The remaining notes are on the crystal's structure and ground state.", "The ground state leaves out spin–orbit coupling, which is strong on Ru, and can change or remove the moments, and with them the order and any gap."]}, "run_times": {"this_property": ["r²SCAN single point (10 atoms, 90 k-points, spin-polarised, light settings): 10 s on 4 vCPUs (AMD EPYC).", "r²SCAN single point with exchange couplings (10 atoms, 512 k-points, spin-polarised): 4.0 min on 8 vCPUs (Intel Xeon).", "UppASD, classical Heisenberg Monte Carlo temperature scan with the model's ground state and spin waves (4 spins and 2,762 couplings per cell, supercells of some thousands of spins): 5.0 min on 4 vCPUs (AMD EPYC).", "Together these used 53 vCPU-minutes."]}}